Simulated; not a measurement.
{"formula": "NaEuP2O7", "space_group": "P2_1/c", "property": "relaxed structure and formation energy", "method": {"name": "r²SCAN", "program": "dft", "known_error": "On oxides and halides in our tests, it missed measured formation enthalpies by 0.07 eV per atom and volumes by 1% on average. Its competing phases and elements may have used any of our builds. Put on one zero, their energies agreed within 0.13 meV per atom in nine of ten, but about one magnetic run in fifty ended in another state."}, "notes": ["A learned potential took the relaxation's first steps, and DFT finished it. No distortion of lower symmetry was looked for, except any that an order of spins or orbitals brings, so the crystal may be unstable against one.", "The hull is built from a list of measured and predicted phases of these elements, in the same method. Most of those were relaxed by a learned potential and then loosely by DFT, which in a few left the potential's cell as it was.", "A label such as P1 counts that element's sites, in the structure's order.", "The formation energy is relative to bcc Na, distorted bcc Eu (antiferromagnetic in r²SCAN), black P (measured enthalpies usually start from red P or else from white P, which lies higher) and O₂ molecules.", "Our list of phases has no other structure of this formula, so none was compared.", "r²SCAN puts Eu's filled 4f levels too high, which narrows the gap of a compound of divalent Eu or closes it, and its volume can be 5% too small. It also binds trivalent Eu too weakly, by about 0.6 eV for each Eu atom beyond its usual error, in our test against measurement.", "Beside the open 4f shell of trivalent Ce, Eu or Yb, the gap in r²SCAN usually opens at the 4f levels, and was 4 to 8 times too narrow in our tests on five oxides.", "r²SCAN can choose the wrong magnetic order, or give one to a crystal that really has none."], "caution": "Some of these results are doubtful; see the notes after them.", "values": {"formation_energy_eV_per_atom": -2.72, "energy_above_hull_meV_per_atom": 0, "cohesive_energy_eV_per_atom": 5.44, "band_gap_eV": 0.49, "gap_is_direct": false, "least_direct_gap_eV": 0.59, "density_g_per_cm3": 4.18, "volume_Å3_per_atom": 12.6, "magnetic_order": "antiferromagnetic", "kind_of_order_is_decided_in_this_method": false, "net_moment_μB_per_formula_unit": 0.0, "dimensions_of_bonding": 3, "is_polar": false, "nearest_neighbours_Å": {"P–O": 1.5, "Na–O": 2.22, "Eu–O": 2.34}, "neighbours": {"Na": "8 O at 2.22 to 2.91 Å [1 more O at 3.14 Å]", "Eu": "8 O at 2.34 to 2.61 Å [1 more O at 3.31 Å]", "P1 and P2": "4 O at 1.50 to 1.61 Å", "O1": "1 P at 1.53 Å, 1 Eu at 2.37 Å and 2 Na at 2.47 Å", "O2": "1 P at 1.50 Å, 1 Na at 2.22 Å and 1 Eu at 2.46 Å", "O3": "2 P at 1.60 and 1.61 Å (125° apart)", "O4 and O5": "1 P at 1.53 Å, 2 Eu at 2.42 to 2.61 Å and 1 Na at 2.60 to 2.83 Å", "O6": "1 P at 1.50 Å, 1 Eu at 2.34 Å and 1 Na at 2.55 Å", "O7": "1 P at 1.52 Å, 1 Eu at 2.40 Å and 2 Na at 2.42 and 2.91 Å"}, "shortest_distances_of_other_pairs_Å": {"Na–P": 3.03, "Na–Na": 3.5, "Na–Eu": 3.89}, "lowest_mixture_of_other_formulas": [{"formula": "EuPO4", "space_group": "P2_1/c", "share_of_atoms": 0.545, "formation_energy_eV_per_atom": -2.972, "structure_is_from": "the Materials Project"}, {"formula": "NaPO3", "space_group": "P-1", "share_of_atoms": 0.455, "formation_energy_eV_per_atom": -2.407, "structure_is_from": "the Materials Project"}], "energy_above_that_mixture_meV_per_atom": -5}, "structure": {"cell": {"a": 5.264, "b": 8.414, "c": 13.439, "beta": 111.34}, "sites": [["Na", "4e", 0.1399, 0.1124, 0.4228], ["Eu", "4e", 0.4594, 0.1961, 0.7324], ["P", "4e", 0.0809, 0.5022, 0.3186], ["P", "4e", 0.2302, 0.7434, 0.9686], ["O", "4e", 0.0425, 0.16, 0.5867], ["O", "4e", 0.1328, 0.1741, 0.8244], ["O", "4e", 0.1889, 0.5705, 0.4378], ["O", "4e", 0.2236, 0.0409, 0.2309], ["O", "4e", 0.2546, 0.575, 0.2606], ["O", "4e", 0.3094, 0.7381, 0.0881], ["O", "4e", 0.4459, 0.6782, 0.929]], "relaxed_in": "r²SCAN", "before_relaxation": {"source": "a calculated one from the Materials Project", "space_group": "P2_1/c", "cell": {"a": 5.355, "b": 8.617, "c": 13.713, "beta": 111.61}, "sites": [["Na", "4e", 0.1408, 0.1155, 0.4217], ["Eu", "4e", 0.4619, 0.1949, 0.7332], ["P", "4e", 0.0796, 0.506, 0.3176], ["P", "4e", 0.23, 0.7429, 0.9674], ["O", "4e", 0.0409, 0.1599, 0.5855], ["O", "4e", 0.1328, 0.1679, 0.8255], ["O", "4e", 0.1885, 0.5744, 0.4356], ["O", "4e", 0.223, 0.0426, 0.2316], ["O", "4e", 0.2485, 0.5773, 0.2591], ["O", "4e", 0.3114, 0.7398, 0.086], ["O", "4e", 0.4434, 0.6767, 0.9293]]}}, "notes_on_the_results": {"notes": ["The lowest orders that were compared lie within 1 meV per magnetic atom of each other, so in this method the crystal would order only below about 10 K, if at all, unless other pairs of spins couple more strongly.", "Through its 8 O, Na shares edges with 2 Na, 5 Eu and 3 P, and corners with 2 P. Through its 8 O, Eu shares edges with 5 Na, 2 Eu and 1 P, and corners with 6 P. Through its 4 O, P1 shares edges with 1 Na and 1 Eu, and corners with 1 Na, 3 Eu and 1 P (P–O–P 125°). Through its 4 O, P2 shares edges with 2 Na, and corners with 1 Na, 3 Eu and 1 P (P–O–P 125°).", "The relaxed crystal is itself among the listed phases, one from the Materials Project, and the Materials Project or the COD lists a sample in its space group.", "Its Eu has a moment of about 6 μB, which marks it as trivalent, or nearly so. The real trivalent ion has no moment in its ground state, since its orbital moment, which is left out here, cancels its spin. r²SCAN also puts its one empty majority-spin 4f level at or just above the Fermi level, which closes any real gap or makes it far too narrow.", "The magnetic order is undecided, since the lowest states are too close to rank with confidence.", "The band gap is indirect, from the zone-boundary point k = (0, 0.5, 0) to the zone-boundary point k = (0.5, 0.5, 0). The least direct gap lies at the zone-boundary point k = (0, 0.5, 0). Here k is in the reciprocal axes of the conventional cell."]}, "run_times": {"relaxation_and_ground_state": ["The learned potential PET-OMat, first guess at the structure, which DFT may not use (44 atoms): 14 s on 4 vCPUs (AMD EPYC).", "r²SCAN single point, 22 runs (spin-polarised): from 17 s (44 atoms, 40 k-points, light settings) to 1.9 min (44 atoms, 72 k-points) on 16 vCPUs (AMD EPYC), summing to 14 min.", "r²SCAN relaxation (44 atoms, 36 k-points, spin-polarised, 7 steps): 46 s on 16 vCPUs (AMD EPYC).", "r²SCAN single point with band energies, 2 runs (44 atoms, 72 k-points, spin-polarised): 1.8 min (bands at 27 k-points) and 3.4 min (bands at 96 k-points) on 16 vCPUs (AMD EPYC).", "Together these used 5.3 vCPU-hours."]}}